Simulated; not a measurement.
{"formula": "Mg2Ru2Sn", "space_group": "P4/mbm", "property": "magnetic ground state among collinear orders", "method": {"name": "r²SCAN", "program": "dft", "known_error": "On metals with no moment on V to Ni or in an f shell in our tests, it told rightly whether a magnet has a net moment or is an antiferromagnet in 4 of 7, gave moments to 7 of 18 that have no magnetic order, and made weak magnets' moments several times too large. Its competing phases and elements may have used any of our builds. Put on one zero, their energies agreed within 0.13 meV per atom in nine of ten, but about one magnetic run in fifty ended in another state."}, "notes": ["The moments are spins alone, and a site's is that within a sphere whose radius is about 0.4 of its atom's shortest bond.", "The values with spin–orbit coupling rest on a further run, with no atom moved and the spins started along c. All the others leave it out.", "The magnetic orders were compared without spin–orbit coupling, which is strong on Ru, and can change which is lowest."], "caution": "Some of these results are doubtful; see the notes after them.", "structure": {"cell": {"a": 6.583, "c": 4.216}, "sites": [["Mg", "4g", 0.1645, 0.6645, 0], ["Ru", "4h", 0.3694, 0.8694, 0.5], ["Sn", "2b", 0, 0, 0.5]], "relaxed_in": "r²SCAN", "starting_structure": "a calculated one from the Alexandria database"}, "values": {"magnetic_order": "ferromagnetic", "kind_of_order_is_decided_in_this_method": false, "net_moment_μB_per_formula_unit": 0.61, "magnetisation_T": 0.078, "site_moments_μB": {"Ru": 0.31}, "spin_polarisation_at_fermi_level_percent": -59, "with_spin_orbit": {"sizes_of_spin_moments_μB": {"Ru": 0.3}, "net_spin_moment_μB_per_formula_unit": 0.58}, "without_it_on_the_same_k_points": {"sizes_of_spin_moments_μB": {"Ru": 0.3}, "net_spin_moment_μB_per_formula_unit": 0.59}, "list_of_orders": [{"order": "parallel spins", "energy_meV_per_magnetic_atom": 0}, {"order": "spins opposed in none of the Ru–Ru pairs at 3.65 Å and all at 4.22 Å", "energy_meV_per_magnetic_atom": 2.3}, {"order": "spins opposed in half of the Ru–Ru pairs at 3.65 Å and none at 4.22 Å (0.2 μB on Ru)", "energy_meV_per_magnetic_atom": 5.1}, {"order": "no moments", "energy_meV_per_magnetic_atom": 6.8}]}, "ground_state": {"method": "r²SCAN", "program": "dft", "energy_above_hull_meV_per_atom": 86}, "notes_on_the_results": {"notes": ["By their coarse meshes of k-points, the list's energies can be several meV off.", "The polarisation is averaged over about 0.1 eV, and is negative since it favours the minority spin.", "The magnetic order is undecided, since the lowest states are too close to rank with confidence. One of them has opposed spins and no net moment, and the values are for another. DFT often gives a metal weak moments that the real one lacks, so this one's may not be real.", "This is the lowest state found from 12 collinear starts. The list's distances and energies, per Ru, are from rougher runs with fewer k-points, on the structure relaxed from parallel spins. With the two compared states relaxed and with the full k-points, the best other state lies 2.2 meV per Ru higher."]}}